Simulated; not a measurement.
{"formula": "CaUO4", "space_group": "R-3m", "property": "infrared spectrum", "method": {"name": "r²SCAN, from the harmonic vibrations at Γ and the Born charges", "program": "dft", "known_error": "In our tests of r²SCAN on 200 measured infrared and Raman lines of 41 crystals, half of the frequencies were within 1.6% and nine in ten within 7%, soft ones worst, but no intensity was compared with a measurement."}, "notes": ["By symmetry, the optical modes are 2A1g + 2Eg, seen in Raman spectra alone; and 3A2u + 3Eu, seen in infrared spectra alone.", "Only a few kinds of bond are examined in naming a mode's motion, so it may also stretch others.", "The lines are at their harmonic, transverse frequencies. Stability away from Γ wasn't calculated. Intensities are areas, averaged over directions and for a mole of the formula as it's written. A relative one has the largest as 100, and is null where symmetry forbids the line. Brackets give the direction of the field that is absorbed. Only the main shares of the kinetic energy are given.", "In our test on UO₂F₂, two programs' U–O stretches differed by 5 to 7%.", "The values leave out spin–orbit coupling.", "The remaining notes are on the crystal's structure and ground state.", "Where empty 5f levels set the gap, that in r²SCAN can be far narrower than a hybrid functional's, and we haven't tested it against measurement.", "With spin–orbit coupling a gap in r²SCAN is usually too narrow, so it needn't be nearer the real one than the gap without."], "values": {"infrared_active_lines": 6, "strongest_line_cm-1": 299, "its_intensity_km_per_mol": 3509, "total_intensity_km_per_mol": 6186, "highest_polar_longitudinal_frequency_cm-1": 757, "lines": [{"frequency_cm-1": 161, "symmetry": "Eu (⊥ c)", "relative_intensity": 0, "raman_active": false, "kinetic_energy": "Ca 74%, U 21%"}, {"frequency_cm-1": 256, "symmetry": "A2u (∥ c)", "relative_intensity": 14, "raman_active": false, "kinetic_energy": "Ca 86%"}, {"frequency_cm-1": 299, "symmetry": "Eu (⊥ c)", "relative_intensity": 100, "raman_active": false, "kinetic_energy": "O 77%", "motion": "stretches U–O"}, {"frequency_cm-1": 340, "symmetry": "Eg", "relative_intensity": null, "raman_active": true, "kinetic_energy": "O 100%"}, {"frequency_cm-1": 383, "symmetry": "Eu (⊥ c)", "relative_intensity": 14, "raman_active": false, "kinetic_energy": "O 99%", "motion": "stretches U–O"}, {"frequency_cm-1": 391, "symmetry": "A1g", "relative_intensity": null, "raman_active": true, "kinetic_energy": "O 100%"}, {"frequency_cm-1": 393, "symmetry": "A2u (∥ c)", "relative_intensity": 0, "raman_active": false, "kinetic_energy": "O 88%"}, {"frequency_cm-1": 522, "symmetry": "Eg", "relative_intensity": null, "raman_active": true, "kinetic_energy": "O 100%", "motion": "stretches U–O"}, {"frequency_cm-1": 545, "symmetry": "A2u (∥ c)", "relative_intensity": 48, "raman_active": false, "kinetic_energy": "O 85%", "motion": "stretches U–O"}, {"frequency_cm-1": 690, "symmetry": "A1g", "relative_intensity": null, "raman_active": true, "kinetic_energy": "O 100%", "motion": "stretches U–O"}]}, "structure": {"cell": {"a": 3.874, "c": 17.617}, "sites": [["Ca", "3a", 0, 0, 0], ["U", "3b", 0, 0, 0.5], ["O", "6c", 0, 0, 0.137], ["O", "6c", 0, 0, 0.3884]], "relaxed_in": "r²SCAN", "starting_structure": "a calculated one from the Materials Project"}, "ground_state": {"method": "r²SCAN", "program": "dft", "energy_above_hull_meV_per_atom": 0, "magnetic_order": "none"}, "notes_on_the_results": {"notes": ["The Born charges, as means over directions and each element's atoms, are 2.66 for Ca, 6.84 for U and −2.37 for O. A line's dipole needn't follow from the mean Born charges, since their principal values run from 2.22 to 3.53 for Ca and from −3.64 to −1.01 for O."]}, "run_times": {"this_property": ["r²SCAN DFPT Γ-point phonons, permittivity and Born charges with their ground state (6 atoms, 196 k-points, 256-point k-mesh for the field's response in a reduced basis, 576-point k-mesh for the sum of the electric susceptibility): 79 s on 16 vCPUs (AMD EPYC)."]}}